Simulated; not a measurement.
{"formula": "FeGa2Al6", "space_group": "P-62m", "property": "electric field gradients and quadrupole couplings", "method": {"name": "r²SCAN", "program": "dft", "known_error": "In our tests on 74 crystals, none a known magnet or with a U, 83 quadrupole couplings lay typically 10% from the measured ones, but small ones can be far off, and in four salts with nearly degenerate d orbitals Fe's Mössbauer splittings were mostly 1.6 to 3 times too large."}, "notes": ["The gradients are for atoms at rest. Vzz is the tensor's principal value of largest size. A coupling is the size of eQVzz/h, for the isotope's tabulated quadrupole moment Q (Stone, IAEA, INDC(NDS)-0833, 2021). A site's number counts its element's sites in the structure's order.", "The gradients are those of the magnetic state, whose order, uneven filling of the orbitals or slight distortion can give a site a gradient or an asymmetry that the structure's symmetry forbids. Where it makes a site's atoms differ, the largest is given. An NQR line leaves out the hyperfine field of that order, which would split it.", "The remaining notes are on the crystal's structure and ground state.", "r²SCAN puts the magnetic metals Cr, Fe and Co too low in energy beside many of their compounds, so one that has been made can seem unstable, most of all where that element is among its competing phases.", "r²SCAN can give a metal moments that are too large, or that the real one lacks, and can choose the wrong order."], "caution": "Some of these results are doubtful; see the notes after them.", "values": {"sites": {"Fe": {"Vzz_1e21_V_per_m2": 4.09, "asymmetry": 0.01}, "Ga": {"Vzz_1e21_V_per_m2": 7.33, "asymmetry": 0.0, "isotope": "69Ga", "quadrupole_coupling_size_MHz": 30.3, "highest_NQR_line_MHz": 15.1}, "Al1": {"Vzz_1e21_V_per_m2": -2.95, "asymmetry": 0.23, "Vzz_axis": "at right angles to c (towards a neighbouring Fe)", "isotope": "27Al", "quadrupole_coupling_size_MHz": 10.5, "highest_NQR_line_MHz": 3.11}, "Al2": {"Vzz_1e21_V_per_m2": 0.79, "asymmetry": 0.95, "isotope": "27Al", "quadrupole_coupling_size_MHz": 2.81, "highest_NQR_line_MHz": 0.749}}}, "structure": {"cell": {"a": 6.999, "c": 3.274}, "sites": [["Fe", "1a", 0, 0, 0], ["Ga", "2d", "1/3", "2/3", 0.5], ["Al", "3f", 0.362, 0, 0], ["Al", "3g", 0.7439, 0, 0.5]], "relaxed_in": "r²SCAN", "starting_structure": "a calculated one from the Alexandria database"}, "ground_state": {"method": "r²SCAN", "program": "dft", "energy_above_hull_meV_per_atom": 57, "magnetic_order": "antiferromagnetic"}, "notes_on_the_results": {"notes": ["By Löwdin's projections, Al1's p orbital along the axis of Vzz holds 0.75 electrons, and the two across it 0.58 each on average; Al2's p orbital along the axis of Vzz holds 0.65 electrons, and the two across it 0.70 each on average. These counts move charge from anions to cations, so they compare only between sites with like neighbours, and to about 0.03 electron. In our tests an imbalance of under 0.2 electron followed the gradient poorly.", "At Fe and Ga, a coarser mesh of k-points may change the gradient by up to a quarter, or by 0.04 × 10²¹ V/m² where it is small.", "Where the asymmetry is near 1, Vzz's sign and axis say little."]}, "run_times": {"this_property": ["r²SCAN single point with electric field gradients, 2 runs (18 atoms, spin-polarised): 32 s (330 k-points) and 55 s (672 k-points) on 16 vCPUs (AMD EPYC).", "r²SCAN single point (18 atoms, 330 k-points, spin-polarised): 47 s on 16 vCPUs (AMD EPYC).", "Together these used 36 vCPU-minutes."]}}